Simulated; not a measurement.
{"material": "amorphous Ti₄₉Hf₂₈Ta₂₃ oxide", "nominal_atomic_percent": {"Hf": 8.99, "O": 67.9, "Ta": 7.38, "Ti": 15.73}, "how_its_cells_were_made": "The learned potential PET-MAD-S 1.6 cooled 6 melts of about 100 atoms (starting temperature 3600 to 4400 K) at 80 to 97 K/ps, with its pressure corrected to DFT's, to 45% of their starting temperature, and then to 300 K in a few ps. VASP, in r²SCAN+rVV10 without spin, then relaxed each glass's atoms and volume at 0 K. Springs kept the hot anions from pairing. So fast a quench leaves more disorder than a real glass has, and the composition may really crystallise or unmix.", "cell": "Number 6 of 6. One cell's values scatter about the glass's.", "atoms_in_the_cell": {"Hf": 9, "O": 65, "Ta": 6, "Ti": 16}, "structure": {"method": "A learned potential's quench, last relaxed in r²SCAN+rVV10 by our DFT code.", "cubic_cell_side_angstrom": 10.561, "positions_angstrom": {"Hf": [[8.84, 6.61, 6.7], [4.93, 8.82, 10.44], [5.89, 4.43, 5.18], [6.86, 2.74, 0.64], [4.13, 1.01, 1.4], [8.61, 5.54, 3.0], [7.14, 3.99, 8.17], [5.15, 5.57, 0.34], [0.52, 4.73, 5.09]], "O": [[10.53, 5.43, 7.0], [8.24, 2.3, 2.27], [2.66, 3.6, 8.69], [1.41, 10.5, 4.65], [8.31, 5.79, 8.73], [10.53, 1.88, 0.33], [3.08, 2.05, 5.51], [1.42, 10.07, 1.06], [8.71, 2.64, 7.58], [8.38, 3.58, 9.9], [9.72, 8.94, 0.16], [3.04, 8.11, 0.06], [7.42, 5.07, 6.42], [5.99, 1.46, 1.99], [4.87, 9.6, 1.83], [5.72, 7.34, 1.27], [8.28, 1.8, 4.81], [0.4, 6.56, 9.87], [9.57, 3.91, 3.92], [2.74, 1.76, 0.0], [0.8, 1.64, 8.37], [0.58, 2.5, 5.65], [5.2, 4.61, 9.0], [7.32, 7.98, 6.64], [3.82, 1.61, 7.8], [4.74, 5.89, 6.21], [6.42, 0.42, 6.89], [5.68, 2.26, 4.55], [8.96, 6.62, 1.14], [2.44, 8.36, 3.92], [6.86, 4.76, 0.92], [1.18, 9.62, 9.29], [5.72, 3.19, 6.82], [0.14, 4.14, 9.37], [2.85, 0.34, 2.84], [4.35, 10.33, 5.43], [9.74, 0.02, 6.28], [1.99, 4.26, 6.57], [1.82, 9.97, 7.03], [4.65, 0.19, 10.19], [4.78, 3.12, 0.53], [10.0, 8.1, 7.48], [5.16, 6.98, 9.39], [2.01, 5.77, 4.12], [9.37, 0.15, 8.84], [6.86, 9.18, 9.32], [7.62, 9.4, 1.39], [8.08, 1.21, 10.47], [4.7, 8.71, 7.74], [9.57, 6.23, 4.77], [6.22, 2.39, 9.2], [2.66, 6.33, 8.49], [7.85, 7.54, 3.15], [3.38, 5.31, 1.3], [3.45, 2.66, 2.78], [0.38, 1.33, 2.9], [4.34, 5.0, 3.93], [9.97, 9.49, 3.16], [6.71, 10.13, 3.82], [2.99, 7.57, 6.23], [7.0, 4.78, 3.64], [0.72, 7.84, 1.9], [9.78, 4.4, 1.44], [5.03, 7.67, 4.04], [1.33, 3.58, 3.36]], "Ta": [[9.44, 5.36, 10.28], [2.01, 1.75, 3.87], [1.19, 8.21, 0.07], [5.0, 1.44, 6.23], [2.75, 9.41, 5.56], [6.17, 8.54, 2.83]], "Ti": [[7.02, 1.32, 3.56], [9.18, 8.42, 1.94], [8.25, 9.98, 10.25], [9.97, 2.81, 2.44], [2.97, 4.48, 2.82], [9.47, 1.74, 6.09], [4.21, 6.82, 7.76], [1.23, 9.53, 2.9], [3.58, 6.68, 4.69], [0.05, 9.74, 7.68], [1.31, 0.81, 10.22], [1.38, 5.04, 8.27], [9.51, 2.08, 9.33], [6.41, 9.22, 7.5], [4.38, 2.84, 9.31], [2.12, 2.47, 7.22]]}}, "density": {"method": "The volume that VASP's r²SCAN+rVV10 gave after the learned potential's quench.", "known_error": "It was 4% from the measured density (root mean square) in 45 oxide glasses and dense films.", "g_per_cm3": 6.34}, "thermal_conductivity": {"method": "Calculated by the harmonic theory of Allen and Feldman, in r²SCAN+rVV10 without spin, by our plane-wave PAW DFT code. That relaxed the cell's atoms again at its volume, to 0.003 eV/Å, and found its force constants by perturbation theory, at 500 eV and Γ. They were interpolated to 4×4×4 wavevectors, with the long-ranged forces of the Born charges. A mode's diffusivity sums its couplings to the others by the heat flux, and we gave that sum's delta function a Gaussian's standard deviation of 1.2 meV, which is four spacings of the lower half of the modes. The modes have Bose–Einstein statistics, and the structure is frozen at every temperature. Anharmonicity, the long free paths of sound waves, any electrons' heat and a film's interfaces are left out.", "known_error": "It usually reads low, and it failed its check on films. For about 55 bulk oxide glasses at room temperature, it gave a median 0.8 of the measured value, and 0.65 to 1.1 for eight in ten. About a quarter of those were measured as diffusivities, which we multiplied by our own heat capacities. For 19 oxide and nitride films the median was 0.8 too, but that range was 0.5 to 1.6, and it predicted the changes between one laboratory's films no better than assuming none. In–Zn and In–Ga–Zn oxides read 0.45 to 0.75, and no oxide of Hf or Zr could be checked. Other temperatures are nearly unchecked, and the cold values can be much lower still, as Si₃N₄'s was at 100 K.", "at_300_k_w_per_m_k": 0.842, "along_x_y_and_z_at_300_k_w_per_m_k": [0.847, 0.871, 0.808], "by_temperature_w_per_m_k": {"100 K": 0.387, "150 K": 0.551, "200 K": 0.677, "250 K": 0.772, "300 K": 0.842, "400 K": 0.933, "500 K": 0.985, "600 K": 1.02}}, "dielectric_response": {"method": "Perturbation theory in r²SCAN+rVV10 by our DFT code, on a shifted 2×2×2 mesh, with the ions' part from the harmonic modes at Γ. One soft mode can dominate that part in a cell.", "known_error": "These weren't themselves checked against measurements. In 356 oxide cells both constants were a median 2% above those of a method in VASP, whose static constant erred by about 25% against measured oxides. That one was 1.6 to 1.8 times too high for five of nine films with much La or Zr, and only 0.4 to 0.6 of the four highest measured constants, those of Nb₂O₅, SrTa₂O₆, LaLuO₃ and a bismuth borate.", "electronic_dielectric_constant": 4.82, "static_dielectric_constant": 20.8, "mean_born_charges_e": {"Hf": 5.23, "O": -2.51, "Ta": 6.28, "Ti": 4.88}}, "run_times": ["r²SCAN+rVV10 relaxation, perturbation theory with a field and Allen–Feldman sums in our DFT code (96 atoms): 560 s on 16 vCPUs (AMD EPYC)."]}